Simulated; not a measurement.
{"formula": "BaSrMgTeO6", "space_group": "F-43m", "property": "Raman spectrum", "method": {"name": "harmonic modes at Γ, from force constants, Born charges and Raman tensors by perturbation theory in r²SCAN, with Placzek's formula for a powder's areas at 532 nm and 300 K, off resonance", "program": "The DFT code, with our own scripts for the modes, their symmetries and their areas", "known_error": "In our tests on 40 insulators, half of 110 measured Raman lines were met within 1.4%, and nine in ten within 7%; the line of largest area was the one that is measured strongest in 8 of 10 crystals (whose spectra we took from memory), and no efficiency was set against a measured one."}, "notes": ["Strongest means of largest area. Widths aren't calculated, and a narrow line may stand taller.", "Only a few kinds of bond are examined in naming a mode's motion, so it may also stretch others.", "Polar modes are given at their transverse frequencies, with only the Raman area that is scattered within about 15 cm⁻¹ of those. Their longitudinal and oblique waves scatter at other frequencies, and are left out of the lines, the total and the shares.", "Stability away from Γ wasn't calculated.", "The values leave out spin–orbit coupling.", "The remaining notes are on the crystal's structure and ground state.", "The gap in r²SCAN is typically 20 to 30% too narrow, by our tests."], "structure": {"cell": {"a": 8.035}, "sites": [["Ba", "4a", 0, 0, 0], ["Sr", "4b", 0.5, 0.5, 0.5], ["Mg", "4c", 0.25, 0.25, 0.25], ["Te", "4d", 0.75, 0.75, 0.75], ["O", "24g", 0.5102, 0.25, 0.25]], "relaxed_in": "r²SCAN", "starting_structure": "a calculated one from the Materials Project"}, "values": {"lines_allowed_by_symmetry": 8, "strongest_line_cm-1": 753, "strongest_line_percent_of_area": 66, "strongest_line_efficiency_1e-9_per_cm_per_sr": 230, "total_efficiency_1e-9_per_cm_per_sr": 350, "lines": [{"frequency_cm-1": 109, "symmetry": "T2", "area_percent_of_strongest": 18, "kinetic_energy_and_motion": "Sr 80%"}, {"frequency_cm-1": 152, "symmetry": "T2", "area_percent_of_strongest": 3, "kinetic_energy_and_motion": "Ba 65%, Te 19%"}, {"frequency_cm-1": 301, "symmetry": "T2", "area_percent_of_strongest": "<1", "kinetic_energy_and_motion": "Mg 74%, O 24%"}, {"frequency_cm-1": 379, "symmetry": "T2", "area_percent_of_strongest": 1, "kinetic_energy_and_motion": "O 44%, Te 37%, Mg 19%"}, {"frequency_cm-1": 415, "symmetry": "T2", "area_percent_of_strongest": 30, "kinetic_energy_and_motion": "O 98%"}, {"frequency_cm-1": 570, "symmetry": "E", "area_percent_of_strongest": "<1", "kinetic_energy_and_motion": "O 100%; stretches Te–O"}, {"frequency_cm-1": 659, "symmetry": "T2", "area_percent_of_strongest": "<1", "kinetic_energy_and_motion": "O 91%; stretches Te–O"}, {"frequency_cm-1": 753, "symmetry": "A1", "area_percent_of_strongest": 100, "kinetic_energy_and_motion": "O 100%; stretches Te–O"}], "optical_modes_by_where_symmetry_allows_them": {"Raman": "A1 + E", "Raman and infrared": "6T2", "neither Raman nor infrared": "2T1"}, "mean_electronic_permittivity": 3.6}, "ground_state": {"method": "r²SCAN", "program": "dft", "energy_above_hull_meV_per_atom": 11, "magnetic_order": "none"}, "notes_on_the_results": {"notes": ["In the vibration at 753 cm⁻¹, with the largest move of an atom taken as 0.1 Å, the first-order changes of length include +0.10 Å for Te–O (1.93 Å long) and −0.10 Å for Mg–O (2.09 Å long)."]}, "run_times": {"this_property": ["r²SCAN DFPT Γ-point phonons, permittivity and Born charges with their ground state (10 atoms, 4×4×4 k-mesh, further k-points of its own for the field's response): 35 s on 4 vCPUs (AMD EPYC).", "r²SCAN DFPT Raman tensors and χ⁽²⁾ with their ground state (10 atoms, 3×3×3 k-mesh, 4×4×4 k-mesh for the density and further k-points of its own for the field's response): 27 s on 16 vCPUs (AMD EPYC).", "Together these used 9.5 vCPU-minutes."]}}